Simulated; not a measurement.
{"step": "CH2CHCH* → CHCHCH* + H*", "face": "Ni₂Al₃(10-11)", "about": "Part of a network of reactions for the thermal atomic layer deposition of Ni2Al3 on itself. The slab was cut from the crystal at rev-vdW-DF2's lattice (a = 4.023, c = 4.895 Å), and is 8.5 Å thick, with its lowest 56% of atoms held and Al outermost. In rev-vdW-DF2 it had the lowest surface energy of 27 endings of 9 low-index faces that aren't polar, each in its smallest cell, at chemical potentials midway between those of the film's equilibria with its two neighbouring solids. In rev-vdW-DF2's tests of this slab with Cl, CO and an adatom, a finer k-mesh than the energies' moved an energy of adsorption by up to 0.01 eV (0.9%), a wider cell (where the site was the same) by 0.01 eV (0.9%), and more held layers by 0.04 eV (2.9%), where the percentages are of those energies' mean size.", "method": "Plane-wave PAW DFT in our DFT code. rev-vdW-DF2 made the structures and vibrations, from starts that learned potentials proposed, and r²SCAN+rVV10, optB88-vdW and RPBE are single points on those structures. optB88-vdW is close kin to rev-vdW-DF2, so their agreement shows little, and RPBE has no dispersion, so it binds large fragments too weakly. A star marks what is adsorbed. Each fragment is alone in its cell on a clean face, where a film that grows is crowded and rough. Energies are electronic, with no zero-point energy unless they say so. The slab is Al60Ni30, with its lowest 50 atoms held, in a cell of 1.21 nm² by 25 Å, with a dipole correction. Its k-mesh is 2×2 shifted for structures and 3×3 for energies, which are extrapolated from a Gaussian smearing of 0.2 eV. Each energy had a search for lower electronic states. rev-vdW-DF2's also tested for a magnet, and the other methods have spin only where it found one. Wavenumbers are with the slab held still, so by the reduced mass the stretch of a bond to one of its atoms is too low, by up to about half where that atom is much the lighter. Reactants and products are each at their lowest found, and apart, from runs that aren't among those timed here. Atoms count as bonded within 1.22 times the sum of their covalent radii plus 0.1 Å, and hollows of different stacking aren't told apart.", "search": "The learned potential PET-MAD began 18 scans and 40 guesses with the bonds half made, and refined the lowest, which it also tried at 24 other places. Another learned potential climbed from 32 copies of the lowest tops. DFT tried 3 of the lowest paths, and a lower one may exist. Moves between sites and conformers are taken to be faster than the step. One calculator jumped between all these structures, which is the likely cause of any warning on its trajectory's energy.", "known_errors": ["Against 15 barriers of small molecules on Ru, Rh, Ir and NiAl, derived from measurements (three are those of functionals that match molecular beams, one of them RPBE), the mean absolute error was 0.41 eV (46% of the mean size) in rev-vdW-DF2, 0.50 (55%) in r²SCAN+rVV10, 0.35 (39%) in optB88-vdW and 0.16 (18%) in RPBE. On average rev-vdW-DF2 put the 7 from the gas 0.56 eV (77%) too low, the 5 splittings on the surface 0.29 eV (31%) too low and the 3 recombinations 0.28 eV (22%) too high. In rev-vdW-DF2, 29 differences between them of over 0.2 eV (0.87 on average) were 58% off, and 86% had the right sign. So rev-vdW-DF2 missed our pass mark (0.2 eV and 25%, with differences under 50% off and 85% right in sign). RPBE met it. Trends between faces are barely tested. No measured case had a halogen, a precursor or a large ligand, or was on Mo or a silicide.", "A random 162 steps were searched again on PET-MAD alone, about three times as hard and from another seed. In rev-vdW-DF2 its top was over 0.1 eV lower (about 14% of a typical barrier) in 24, and that much higher in 11. Only 10 of the lower ones were converged saddles that lead to the products, and those were at most 0.5 eV lower.", "As a test of the program alone, VASP made r²SCAN+rVV10 single points on the same structures for 1099 steps of smaller fragments without spin. Its barriers differed from our DFT code's by a mean 0.004 eV (0.6% of their mean size), and by at most 0.03."], "outcome": "The top is a saddle that was converged on DFT's forces, with a negative curvature along its mode. DFT relaxations from its two sides gave the structures before and after it. Those could stop at 0.05 eV/Å, so either may be a shelf and no true minimum.", "top_above_the_reactants_eV": {"rev-vdW-DF2": 1.1, "r²SCAN+rVV10": 1.26, "optB88-vdW": 1.07, "RPBE": 1.21, "range": "0.19 eV, 16% of their mean size (0.19 eV without RPBE)"}, "reaction_energy_eV": {"rev-vdW-DF2": -0.25, "r²SCAN+rVV10": -0.31, "optB88-vdW": -0.31, "RPBE": -0.08, "range": "0.23 eV, 97% of their mean size (0.06 eV without RPBE)", "signs": "agree"}, "rates": {"about": "By transition-state theory, at kT/h over the highest in free energy of the top and the two sides, with no tunnelling, diffusion or count of equivalent paths. Where two fragments meet, a constant is per site, and is to be multiplied by both coverages. The adsorbate's atoms vibrate harmonically on a rigid slab, with imaginary modes and those under 50 cm⁻¹ raised to that, which understates the entropy of what is loosely bound.", "°C": [200, 300, 400], "forward": {"rev-vdW-DF2_zero_point_change_to_the_top_eV": -0.19, "rev-vdW-DF2_prefactor_over_the_top_at_300_°C_per_s": "7.6e+12", "log10_rate_constant_per_s": {"rev-vdW-DF2": [3.0, 4.8, 6.1], "r²SCAN+rVV10": [1.3, 3.4, 4.9], "optB88-vdW": [3.4, 5.1, 6.3], "RPBE": [1.9, 3.9, 5.3], "range": [2.1, 1.7, 1.4], "range_without_RPBE": [2.1, 1.7, 1.4]}}, "backward": {"rev-vdW-DF2_zero_point_change_to_the_top_eV": -0.05, "rev-vdW-DF2_prefactor_over_the_top_at_300_°C_per_s": "9.1e+12", "log10_rate_constant_per_s": {"rev-vdW-DF2": [-0.9, 1.5, 3.3], "r²SCAN+rVV10": [-3.4, -0.5, 1.6], "optB88-vdW": [-1.3, 1.2, 3.0], "RPBE": [-0.3, 2.0, 3.7], "range": [3.1, 2.5, 2.1], "range_without_RPBE": [2.5, 2.0, 1.7]}}}, "in_rev-vdW-DF2": {"apart": {"CH2CHCH*": "C to 2 Al; C to 1 Al (×2)", "CHCHCH*": "C to 2 Al (×2)", "H*": "H to 1 Al"}, "along_the_path": {"before": {"eV_against_the_top_on_the_structures_mesh": -0.95, "parting_C5–H6_Å": 1.1, "bonded": "C to 2 Al; C to 1 Al"}, "top": {"eV_against_the_top_on_the_structures_mesh": 0.0, "parting_C5–H6_Å": 1.71, "bonded": "C to 2 Al; C to 1 Al; H to 1 Al"}, "after": {"eV_against_the_top_on_the_structures_mesh": -0.38, "parting_C5–H6_Å": 2.88, "bonded": "C to 2 Al; C to 1 Al; H to 1 Al"}}, "at_the_top": {"bonds_to_the_slab_Å": {"C1–Al(s)": [2.03, 2.12], "C5–Al(s)": [2.01], "H6–Al(s)": [1.72]}, "own_bonds_Å": {"C1–H2": 1.1, "C1–C3": 1.44, "C3–H4": 1.1, "C3–C5": 1.39, "C5–H7": 1.1}, "bader_charge_e": -2.34, "bader_charges_e": {"C1": -1.16, "H2": -0.01, "C3": -0.03, "H4": 0.01, "C5": -0.67, "H6": -0.47, "H7": 0.01}, "work_function_eV": {"clean": 3.87, "with_it": 4.06}, "largest_move_of_a_slab_atom_Å": 0.45, "wavenumbers_cm-1": "902i 141 185 262 307 406 473 579 665 746 798 905 997 1100 1170 1247 1291 1423 2958 2983 3006", "structure_Å": "C1 0.00 0.00 1.72; H2 0.88 0.35 2.28; C3 -1.00 -0.61 2.56; H4 -0.82 -0.53 3.64; C5 -2.19 -1.18 2.13; H6 -3.01 0.25 1.67; H7 -2.87 -1.52 2.93; Al(s) -0.51 1.39 0.21; Al(s) 0.35 -1.12 0.06; Al(s) -2.48 -1.86 0.26; Al(s) -3.16 0.93 0.10"}}, "run_times": ["a search for a fragment's poses with the learned potential PET-MAD (97 atoms): 749 s on 16 vCPUs (Intel Xeon).", "a search for a step's saddles with the learned potential PET-MAD (97 atoms): 1,724 s on 16 vCPUs (Intel Xeon).", "rev-vdW-DF2 search for a saddle and its ends in our DFT code, with the learned potential PET-MAD choosing the steps (97 atoms): 803 s on 16 vCPUs (AMD EPYC).", "rev-vdW-DF2 relaxation of a slab in our DFT code (90 atoms): 31 s on 16 vCPUs (AMD EPYC).", "rev-vdW-DF2 single point on a slab in our DFT code, with a search for lower electronic states, 3 runs (90 to 97 atoms): 43 to 650 s each on 16 vCPUs (Intel Xeon).", "r²SCAN+rVV10 single point on a slab in our DFT code, with a search for lower electronic states, 2 runs (90 to 97 atoms): 135 to 636 s each on 16 vCPUs (AMD EPYC, Intel Xeon).", "optB88-vdW single point on a slab in our DFT code, with a search for lower electronic states, 2 runs (90 to 97 atoms): 32 to 54 s each on 16 vCPUs (AMD EPYC).", "RPBE single point on a slab in our DFT code, with a search for lower electronic states, 2 runs (90 to 97 atoms): 42 to 66 s each on 16 vCPUs (AMD EPYC, Intel Xeon).", "searches for saddles and their ends with a learned potential, and not DFT (97 atoms): 22 s on one shared H100.", "rev-vdW-DF2 force constants of an adsorbate by finite differences in our DFT code, 2 runs (97 atoms): 280 to 485 s each on 16 vCPUs (AMD EPYC, Intel Xeon)."]}